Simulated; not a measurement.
{"material": "amorphous Hf₁O₁.₇₁N₀.₁₉ on GaN", "family": "amorphous insulators on GaN and silicon carbide", "design": {"channel": "GaN", "host": "Hf", "guest": null, "share": 0.2, "nitrogen": 0.1}, "what": "one cell of amorphous Hf₁O₁.₇₁N₀.₁₉", "formula": "Hf34N6O59", "method": "Quenched from the melt with the learned potential PET-MAD, which also gave the vibrations, and relaxed with its cell in r²SCAN (our DFT code). The gap with vibrations is from one snapshot, so its difference from the gap at rest is noisy. A gap is at Γ. It passes over one filled level for every 20 anions, and up to as many empty ones that are spread over fewer than ten atoms. The optical permittivity is from r²SCAN in VASP.", "check_against_measurements": {"summary": "Barriers for holes were compared with 18 photoemission values from three groups, mostly of simple oxides on GaN. A change of insulator within one group's values was 0.63 eV off, against 1.03 eV for predicting no change, but among the metal oxides alone it was hardly better than predicting no change. Barriers for electrons failed the same check (1.6 eV off, no better than no change), and oxynitrides, the interface's own dipole and the other properties are unchecked.", "properties": {"barrier for holes": {"bar": "missed, with an error in a change of 0.63 eV, where 0.5 was allowed and predicting no change gives 1.03", "least_change_taken_as_resolved": "0.65 eV"}}, "failed": {"barrier for electrons": "an error in a change of 1.63 eV, against a bar of 0.50 and 1.60 for predicting no change"}}, "known_limit": "Against 12 measured cases on GaN and SiC, ten of this method's conduction edges were within about 0.8 eV, as often high as low. MgO's was about 3 eV too low, and that of an oxide of Al and Ti 1.5 eV too high. So a change in the barrier for electrons between insulators was no better than predicting none.", "caveats": ["By our own rule, a cell is partly crystallised if its cations' strongest Bragg peak is over half a perfect crystal's. Glassy ones have 0.15 to 0.4 of it, and some lie between.", "The hybrid's gaps of these glasses can miss those of real films by about 2 eV either way. Silica's is 9.9 eV against a measured 8.9 (Afanas'ev and Stesmans, 2000), and MgO's barriers on GaN are 2.3 eV for holes and 0.1 for electrons, against a measured 1.2 and 2.8 (Supardan and colleagues, 2019)."], "quench_ps": 13.8, "partly_crystallised": false, "density_g_cm3": 9.508, "optical_permittivity_zz": 4.56, "gap_ev": {"r2scan": 3.879, "hse06": 4.824, "dielectric_dependent_pbe0": 5.314, "dielectric_dependent_pbe0_with_vibrations": 5.331}, "cations": {"Hf": {"anions_around": 6.5, "median_bond_angstrom": 2.124}}, "largest_force_left_ev_angstrom": 0.048, "structure_from_learned_potential": {"lattice_angstrom": [[10.751, 0.0, 0.0], [0.0, 10.751, 0.0], [0.0, 0.0, 10.751]], "sites_fractional": [["O", 0.4247, 0.037, 0.4552], ["Hf", 0.462, 0.1112, 0.6315], ["Hf", 0.1834, 0.2348, 0.6859], ["Hf", 0.9408, 0.5057, 0.1213], ["O", 0.6555, 0.4783, 0.7635], ["O", 0.956, 0.4339, 0.3027], ["O", 0.5603, 0.8031, 0.2731], ["Hf", 0.2304, 0.4329, 0.9521], ["Hf", 0.9272, 0.2907, 0.886], ["Hf", 0.3126, 0.9544, 0.0116], ["O", 0.0422, 0.9811, 0.2276], ["O", 0.7681, 0.5245, 0.1951], ["Hf", 0.5022, 0.7391, 0.8761], ["Hf", 0.7334, 0.8116, 0.3833], ["O", 0.1309, 0.6658, 0.4027], ["O", 0.5887, 0.0812, 0.2487], ["O", 0.88, 0.1339, 0.2921], ["O", 0.8992, 0.5453, 0.5306], ["Hf", 0.4902, 0.4264, 0.3908], ["N", 0.5614, 0.0075, 0.7545], ["Hf", 0.8096, 0.7741, 0.8744], ["Hf", 0.711, 0.1519, 0.3752], ["O", 0.3172, 0.3551, 0.7952], ["O", 0.6605, 0.3242, 0.32], ["N", 0.6298, 0.4432, 0.5366], ["O", 0.8882, 0.646, 0.7444], ["O", 0.938, 0.8818, 0.0034], ["O", 0.445, 0.8102, 0.0585], ["O", 0.8964, 0.6462, 0.9906], ["Hf", 0.2691, 0.1323, 0.3851], ["N", 0.8428, 0.9342, 0.7773], ["O", 0.7708, 0.2047, 0.8161], ["Hf", 0.4237, 0.6429, 0.1684], ["O", 0.5397, 0.2583, 0.7351], ["O", 0.8407, 0.2917, 0.4873], ["O", 0.9669, 0.1397, 0.0077], ["O", 0.0538, 0.8983, 0.5858], ["Hf", 0.2241, 0.8616, 0.6894], ["O", 0.4054, 0.272, 0.3243], ["O", 0.593, 0.8634, 0.5002], ["N", 0.5648, 0.2871, 0.0166], ["O", 0.4822, 0.0474, 0.0187], ["Hf", 0.614, 0.1403, 0.898], ["O", 0.7231, 0.0524, 0.03], ["O", 0.3948, 0.5885, 0.36], ["O", 0.1027, 0.8479, 0.8324], ["Hf", 0.9927, 0.7233, 0.5348], ["O", 0.8048, 0.9946, 0.4724], ["O", 0.1151, 0.577, 0.8858], ["Hf", 0.7784, 0.464, 0.3789], ["O", 0.7687, 0.8938, 0.2146], ["N", 0.1404, 0.659, 0.6459], ["Hf", 0.4699, 0.4413, 0.713], ["O", 0.6616, 0.8148, 0.9755], ["O", 0.1964, 0.951, 0.3966], ["O", 0.1118, 0.3903, 0.5776], ["O", 0.6537, 0.7468, 0.7451], ["O", 0.2733, 0.0458, 0.6937], ["O", 0.0687, 0.3696, 0.0529], ["Hf", 0.2708, 0.6137, 0.5141], ["O", 0.2948, 0.5679, 0.0643], ["O", 0.3465, 0.8483, 0.8429], ["O", 0.0562, 0.6555, 0.1631], ["O", 0.3762, 0.4623, 0.5525], ["O", 0.9509, 0.8154, 0.3703], ["Hf", 0.1346, 0.806, 0.2646], ["Hf", 0.1537, 0.1843, 0.1108], ["Hf", 0.6437, 0.4516, 0.0588], ["Hf", 0.071, 0.7273, 0.9858], ["O", 0.4213, 0.6047, 0.7779], ["Hf", 0.7316, 0.6039, 0.6274], ["Hf", 0.4272, 0.8612, 0.4044], ["O", 0.1875, 0.8367, 0.0814], ["Hf", 0.601, 0.9213, 0.1195], ["O", 0.8263, 0.4002, 0.9995], ["Hf", 0.7224, 0.3112, 0.6554], ["O", 0.5232, 0.4816, 0.2072], ["Hf", 0.8809, 0.0191, 0.1328], ["O", 0.0953, 0.3596, 0.8192], ["O", 0.5456, 0.5978, 0.0012], ["Hf", 0.7055, 0.9359, 0.6482], ["N", 0.3002, 0.0782, 0.1853], ["O", 0.8065, 0.7773, 0.5633], ["O", 0.1365, 0.2469, 0.2945], ["O", 0.8821, 0.3903, 0.726], ["O", 0.7018, 0.6315, 0.4152], ["O", 0.0229, 0.1537, 0.7529], ["Hf", 0.0219, 0.3162, 0.4323], ["O", 0.3197, 0.7815, 0.2699], ["O", 0.0895, 0.1499, 0.5037], ["O", 0.1834, 0.0725, 0.9521], ["Hf", 0.4542, 0.2022, 0.1516], ["Hf", 0.0306, 0.5153, 0.7192], ["Hf", 0.9993, 0.0024, 0.8554], ["O", 0.6416, 0.1501, 0.553], ["O", 0.3207, 0.2274, 0.5544], ["O", 0.2986, 0.2929, 0.0624], ["O", 0.3468, 0.7809, 0.5557], ["Hf", 0.9962, 0.0004, 0.423]]}, "structure_after_r2scan": {"lattice_angstrom": [[10.863, -0.193, -0.225], [-0.193, 10.727, -0.337], [-0.225, -0.337, 10.655]], "sites_fractional": [["O", 0.4242, 0.0218, 0.4529], ["Hf", 0.4548, 0.1031, 0.6342], ["Hf", 0.1778, 0.2315, 0.6781], ["Hf", 0.9393, 0.5047, 0.1217], ["O", 0.6516, 0.4739, 0.7742], ["O", 0.9524, 0.4243, 0.2971], ["O", 0.5676, 0.7976, 0.2679], ["Hf", 0.2307, 0.4363, 0.9495], ["Hf", 0.9335, 0.2879, 0.8838], ["Hf", 0.3111, 0.9555, 0.0183], ["O", 0.0304, 0.9642, 0.2346], ["O", 0.7715, 0.5283, 0.1955], ["Hf", 0.4993, 0.7427, 0.8722], ["Hf", 0.7392, 0.8036, 0.3795], ["O", 0.1377, 0.6697, 0.4024], ["O", 0.5836, 0.0862, 0.2531], ["O", 0.8917, 0.1416, 0.3054], ["O", 0.8975, 0.5439, 0.53], ["Hf", 0.4962, 0.4451, 0.39], ["N", 0.561, 0.0029, 0.751], ["Hf", 0.8018, 0.7748, 0.8774], ["Hf", 0.7169, 0.1524, 0.3823], ["O", 0.3171, 0.3602, 0.7919], ["O", 0.6574, 0.3198, 0.3136], ["N", 0.6257, 0.4409, 0.5428], ["O", 0.8876, 0.6466, 0.7477], ["O", 0.9358, 0.8833, 0.0024], ["O", 0.4435, 0.8156, 0.0587], ["O", 0.8864, 0.6456, 0.9944], ["Hf", 0.2786, 0.1289, 0.3779], ["N", 0.8385, 0.9307, 0.7828], ["O", 0.7699, 0.1982, 0.813], ["Hf", 0.4342, 0.6509, 0.1668], ["O", 0.5357, 0.2563, 0.735], ["O", 0.8315, 0.2956, 0.4874], ["O", 0.9719, 0.1406, 0.0121], ["O", 0.0544, 0.8982, 0.5894], ["Hf", 0.223, 0.8615, 0.6953], ["O", 0.4091, 0.2812, 0.3293], ["O", 0.6039, 0.8514, 0.503], ["N", 0.5686, 0.2903, 0.0159], ["O", 0.4836, 0.0517, 0.019], ["Hf", 0.6179, 0.1371, 0.9026], ["O", 0.7241, 0.0599, 0.0393], ["O", 0.4141, 0.6182, 0.3737], ["O", 0.1012, 0.8451, 0.8351], ["Hf", 0.9928, 0.7199, 0.5322], ["O", 0.8072, 0.9925, 0.4708], ["O", 0.1135, 0.5772, 0.8836], ["Hf", 0.7802, 0.4595, 0.3744], ["O", 0.7676, 0.9079, 0.222], ["N", 0.1397, 0.6595, 0.6465], ["Hf", 0.4669, 0.4364, 0.7042], ["O", 0.658, 0.8229, 0.9755], ["O", 0.1891, 0.9558, 0.3991], ["O", 0.104, 0.3877, 0.5694], ["O", 0.6493, 0.7368, 0.7456], ["O", 0.2741, 0.0498, 0.6977], ["O", 0.0701, 0.3725, 0.0456], ["Hf", 0.2686, 0.612, 0.5206], ["O", 0.2959, 0.5754, 0.0646], ["O", 0.3473, 0.85, 0.8428], ["O", 0.061, 0.6524, 0.1569], ["O", 0.3734, 0.4603, 0.5374], ["O", 0.9433, 0.7995, 0.3683], ["Hf", 0.1402, 0.8045, 0.2653], ["Hf", 0.1625, 0.194, 0.1047], ["Hf", 0.6452, 0.4606, 0.0476], ["Hf", 0.0606, 0.7273, 0.9819], ["O", 0.4187, 0.6047, 0.7619], ["Hf", 0.7301, 0.6079, 0.6269], ["Hf", 0.4373, 0.8378, 0.4138], ["O", 0.1828, 0.8399, 0.0825], ["Hf", 0.5997, 0.9298, 0.1249], ["O", 0.8262, 0.3949, 0.9967], ["Hf", 0.715, 0.3125, 0.6645], ["O", 0.5235, 0.4864, 0.2013], ["Hf", 0.8847, 0.022, 0.1345], ["O", 0.0955, 0.3594, 0.8098], ["O", 0.5412, 0.6041, 0.9983], ["Hf", 0.7096, 0.9508, 0.6456], ["N", 0.3048, 0.0864, 0.1813], ["O", 0.8103, 0.7754, 0.5634], ["O", 0.1395, 0.238, 0.2948], ["O", 0.8794, 0.389, 0.7319], ["O", 0.6938, 0.6199, 0.4141], ["O", 0.022, 0.1476, 0.7565], ["Hf", 0.011, 0.299, 0.4185], ["O", 0.3237, 0.7898, 0.2642], ["O", 0.0801, 0.1497, 0.5107], ["O", 0.1848, 0.0696, 0.9522], ["Hf", 0.4636, 0.215, 0.1542], ["Hf", 0.0271, 0.5122, 0.7122], ["Hf", 0.0018, 0.9996, 0.8566], ["O", 0.6456, 0.1413, 0.5562], ["O", 0.3206, 0.222, 0.5552], ["O", 0.3034, 0.3031, 0.0618], ["O", 0.3438, 0.7854, 0.5653], ["Hf", 0.9971, 0.9923, 0.4272]]}, "run_times": ["r²SCAN and HSE06 on the channel's crystal in our DFT code (4 atoms): 11 s on 16 vCPUs (Intel Xeon).", "melt, quench and vibrations of the glass with PET-MAD, 6 runs (99 atoms): 1,754 to 2,446 s each on 4 vCPUs (AMD EPYC).", "r²SCAN relaxation of the glass in our DFT code, 6 runs (99 atoms): 129 to 827 s each on 16 vCPUs (AMD EPYC, Intel Xeon).", "levels of the glass in our DFT code, once with HSE06 and twice with dielectric-dependent PBE0, 6 runs (99 atoms): 423 to 873 s each on 16 vCPUs (AMD EPYC, Intel Xeon).", "melt and quench of the insulator on the channel with PET-MAD, 10 runs (284 atoms): 1,059 to 1,994 s each on 16 vCPUs (AMD EPYC).", "r²SCAN relaxation of the stack in our DFT code, 10 runs (374 atoms): 414 to 840 s each on 16 vCPUs (AMD EPYC, Intel Xeon)."]}